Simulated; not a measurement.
{"material": "amorphous Hf₄₄Y₃₁Al₂₅ oxide", "nominal_atomic_percent": {"Al": 9.19, "Hf": 16.18, "O": 63.24, "Y": 11.4}, "how_its_cells_were_made": "The learned potential PET-MAD-S 1.6 cooled 6 melts of about 99 atoms (starting temperature 4300 to 4500 K) at 95 to 300 K/ps, with its pressure corrected to DFT's, to 45% of their starting temperature, and then to 300 K in a few ps. VASP, in r²SCAN+rVV10 without spin, then relaxed each glass's atoms and volume at 0 K. Springs kept the hot anions from pairing. So fast a quench leaves more disorder than a real glass has, and the composition may really crystallise or unmix.", "cell": "Number 3 of 6. One cell's values scatter about the glass's.", "atoms_in_the_cell": {"Al": 9, "Hf": 16, "O": 62, "Y": 11}, "structure": {"method": "A learned potential's quench, last relaxed in r²SCAN+rVV10 by our DFT code.", "cubic_cell_side_angstrom": 10.694, "positions_angstrom": {"Al": [[5.23, 9.9, 4.25], [0.17, 5.06, 4.33], [1.48, 8.53, 8.65], [4.08, 4.64, 1.68], [8.39, 2.79, 2.09], [6.07, 7.57, 1.9], [3.93, 2.27, 4.58], [9.37, 7.6, 7.43], [3.62, 8.8, 1.61]], "Hf": [[5.42, 7.26, 6.51], [0.28, 9.28, 2.25], [10.0, 2.91, 9.97], [1.44, 6.13, 0.98], [5.33, 9.76, 10.24], [0.57, 5.47, 8.51], [7.43, 4.69, 7.84], [2.05, 0.29, 10.31], [6.72, 5.02, 0.35], [0.5, 9.81, 5.54], [4.53, 1.63, 1.74], [3.26, 4.76, 6.13], [7.35, 9.82, 7.69], [8.2, 7.88, 4.71], [6.18, 1.93, 6.59], [7.01, 1.8, 9.84]], "O": [[4.54, 8.83, 5.58], [0.16, 0.87, 6.43], [6.95, 9.44, 4.39], [3.05, 1.43, 3.29], [1.85, 6.97, 9.65], [7.74, 0.58, 6.35], [5.54, 0.43, 2.97], [9.04, 5.94, 8.0], [4.6, 3.41, 3.04], [9.71, 8.61, 5.95], [9.43, 10.24, 1.3], [2.8, 5.55, 2.48], [1.29, 0.11, 1.48], [0.71, 9.67, 9.73], [8.81, 1.57, 9.12], [10.42, 3.68, 8.02], [4.71, 7.93, 0.5], [2.36, 4.36, 8.0], [3.07, 1.29, 8.44], [9.35, 6.02, 4.58], [0.04, 3.32, 4.38], [9.98, 2.71, 1.34], [2.11, 8.0, 1.75], [8.92, 8.87, 8.52], [7.22, 10.31, 9.72], [0.22, 4.93, 10.38], [4.74, 0.81, 5.42], [7.76, 3.27, 6.42], [5.26, 3.54, 0.58], [5.54, 8.6, 8.29], [1.39, 8.81, 4.06], [7.53, 6.85, 0.71], [2.62, 2.89, 5.66], [5.05, 3.42, 5.58], [6.67, 9.2, 1.22], [10.55, 0.25, 3.85], [9.23, 8.5, 3.17], [6.62, 5.64, 6.27], [1.84, 9.37, 7.01], [4.46, 6.03, 4.93], [5.76, 0.48, 7.95], [4.6, 8.49, 3.03], [0.91, 1.85, 9.65], [1.66, 5.6, 5.24], [2.84, 2.23, 0.7], [3.86, 6.41, 7.37], [6.03, 5.61, 9.2], [3.77, 10.37, 0.96], [5.42, 5.81, 1.85], [7.77, 4.43, 2.15], [6.99, 6.89, 3.41], [5.98, 3.02, 8.36], [8.11, 2.0, 3.61], [7.99, 3.88, 9.93], [10.43, 7.57, 0.99], [7.33, 1.76, 1.11], [7.42, 8.0, 6.65], [3.23, 5.07, 0.08], [5.13, 1.11, 10.4], [3.28, 9.35, 9.31], [0.4, 7.34, 7.76], [0.33, 5.46, 2.59]], "Y": [[1.36, 2.27, 7.44], [6.21, 4.82, 4.07], [8.74, 8.8, 10.66], [2.83, 7.17, 3.94], [7.77, 10.63, 2.67], [3.79, 3.1, 9.61], [9.3, 2.02, 5.4], [9.07, 6.32, 2.29], [0.98, 1.9, 2.71], [4.03, 6.74, 9.49], [3.85, 10.21, 7.29]]}}, "density": {"method": "The volume that VASP's r²SCAN+rVV10 gave after the learned potential's quench.", "known_error": "It was 4% from the measured density (root mean square) in 45 oxide glasses and dense films.", "g_per_cm3": 6.88}, "thermal_conductivity": {"method": "Calculated by the harmonic theory of Allen and Feldman, in r²SCAN+rVV10 without spin, by our plane-wave PAW DFT code. That relaxed the cell's atoms again at its volume, to 0.003 eV/Å, and found its force constants by perturbation theory, at 500 eV and Γ. They were interpolated to 4×4×4 wavevectors, with the long-ranged forces of the Born charges. A mode's diffusivity sums its couplings to the others by the heat flux, and we gave that sum's delta function a Gaussian's standard deviation of 1.2 meV, which is four spacings of the lower half of the modes. The modes have Bose–Einstein statistics, and the structure is frozen at every temperature. Anharmonicity, the long free paths of sound waves, any electrons' heat and a film's interfaces are left out.", "known_error": "It usually reads low, and it failed its check on films. For about 55 bulk oxide glasses at room temperature, it gave a median 0.8 of the measured value, and 0.65 to 1.1 for eight in ten. About a quarter of those were measured as diffusivities, which we multiplied by our own heat capacities. For 19 oxide and nitride films the median was 0.8 too, but that range was 0.5 to 1.6, and it predicted the changes between one laboratory's films no better than assuming none. In–Zn and In–Ga–Zn oxides read 0.45 to 0.75, and no oxide of Hf or Zr could be checked. Other temperatures are nearly unchecked, and the cold values can be much lower still, as Si₃N₄'s was at 100 K.", "at_300_k_w_per_m_k": 0.836, "along_x_y_and_z_at_300_k_w_per_m_k": [0.828, 0.839, 0.841], "by_temperature_w_per_m_k": {"100 K": 0.403, "150 K": 0.565, "200 K": 0.687, "250 K": 0.774, "300 K": 0.836, "400 K": 0.913, "500 K": 0.957, "600 K": 0.982}}, "dielectric_response": {"method": "Perturbation theory in r²SCAN+rVV10 by our DFT code, on a shifted 2×2×2 mesh, with the ions' part from the harmonic modes at Γ. One soft mode can dominate that part in a cell.", "known_error": "These weren't themselves checked against measurements. In 356 oxide cells both constants were a median 2% above those of a method in VASP, whose static constant erred by about 25% against measured oxides. That one was 1.6 to 1.8 times too high for five of nine films with much La or Zr, and only 0.4 to 0.6 of the four highest measured constants, those of Nb₂O₅, SrTa₂O₆, LaLuO₃ and a bismuth borate.", "electronic_dielectric_constant": 3.89, "static_dielectric_constant": 16.2, "mean_born_charges_e": {"Al": 2.95, "Hf": 4.71, "O": -2.31, "Y": 3.78}}, "notes_on_the_results": {"remarks": ["1 of the 6 melts showed Bragg peaks at first, and ended amorphous only when cooled again, faster."]}, "run_times": ["r²SCAN+rVV10 relaxation, perturbation theory with a field and Allen–Feldman sums in our DFT code (98 atoms): 636 s on 16 vCPUs (AMD EPYC)."]}